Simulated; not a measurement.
{"formula": "LiTaO3", "space_group": "R3c", "property": "point defect", "of": {"defect": "O vacancy"}, "method": {"name": "DD-RSH-CAM supercell at one k-point, with the atoms relaxed from where r²SCAN left them after a search in PBEsol, and corrected for its size, with r²SCAN's changes of energy in a larger supercell of 190 atoms", "program": "VASP 6.6.1, with our DFT code for the band gap and the permittivities, and pydefect 0.10.1 for the correction", "known_error": "Seven anion vacancies' levels were 0.2 eV from measured ones on average; those tests had no larger supercell and no relaxation in the hybrid."}, "notes": ["Charges from +2 to 0 were calculated, in a supercell of 80 atoms whose images lie 10.3 Å apart. There, at one mean-value k-point, away from Γ, VASP relaxed six defect structures with PBEsol, and then, with r²SCAN, the best at each charge that the defect held. A relaxation stops, often at its first step in the second functional, once it is predicted to gain under 4 meV more in the first or 8 meV in the second, and that gain is counted. One that runs out of steps may have up to 50 meV left. The size correction (after Kumagai and Oba) uses a static permittivity of 33 to 39 by axis.", "VASP then relaxed the perfect cell and three of the defect's structures in DD-RSH-CAM, on the same lattice. The perfect cell's atoms moved by up to 0.04 Å, which gained 0.32 eV, and the defect's structures were given the same moves beforehand. The valence-band top is the perfect cell's highest level, moved by r²SCAN's step from its k-point to the true top. The gap of 6.68 eV is DD-RSH-CAM's by our DFT code on r²SCAN's structure, plus the 0.10 eV by which relaxing widened it at the cell's k-point. These values leave out spin–orbit coupling, which narrows the ground state's gap by 0.13 eV. DD-RSH-CAM's share of exact exchange falls from 100% at short range to 22% at long range, which is the inverse of the crystal's electronic permittivity, and is half way between at 0.3 Å. Where a band edge is made of d levels whose shell isn't full, DD-RSH-CAM's gap can be far too wide: by 1 to 3 eV in the monoxides from MnO to NiO (Liu et al., 2020, J. Phys.: Condens. Matter 32, 015502). In our tests it is 0.7 eV too wide in TiO₂, whose shell is empty, and in LiCoO₂, whose cobalt has no moment, it is 6.5 eV where HSE06 gives 4.2.", "The remaining notes are on the crystal's structure and ground state.", "In a wide-gap oxide of Ti, V, Nb, Ta, Mo or W, the gap in r²SCAN is typically 0 to 15% below the measured edge of absorption, by our tests.", "With spin–orbit coupling a gap in r²SCAN is usually too narrow, so it needn't be nearer the real one than the gap without."], "caution": "Some of these results are doubtful; see the notes after them.", "structure": {"cell": {"a": 5.136, "c": 13.8}, "sites": [["Li", "6a", 0, 0, 0], ["Ta", "6a", 0, 0, 0.2168], ["O", "18b", 0.0471, 0.3437, 0.2856]], "relaxed_in": "r²SCAN", "starting_structure": "a measured one from the Crystallography Open Database"}, "values": {"host_band_gap_eV": 6.68, "stable_charges": [2, 1, 0], "further_charges_may_be_stable": true, "transition_levels": [{"charges": "+2/+1", "above_valence_band_eV": 5.15, "below_conduction_band_eV": 1.53}, {"charges": "+1/0", "above_valence_band_eV": 5.41, "below_conduction_band_eV": 1.27}], "capture_of_a_carrier": {"charge_before": 1, "captures": "hole", "zero_phonon_line_eV": 5.15, "relaxation_energy_eV": 1.3, "mean_phonon_energy_meV": 62, "huang_rhys_factor": 21.0, "classical_barrier_to_nonradiative_capture_eV": 2.86, "emission_peak_if_radiative_eV": 3.85, "emission_width_at_300_K_eV": 0.73}}, "ground_state": {"method": "r²SCAN", "program": "our DFT code", "energy_above_hull_meV_per_atom": 0, "magnetic_order": "none"}, "notes_on_the_results": {"notes": ["With r²SCAN, VASP also relaxed the states that are stable or nearly so in a larger supercell, of 190 atoms whose images lie 13.7 Å apart, and corrected them likewise. That changed their energies by −0.10 eV at +2, −0.02 eV at +1 and +0.01 eV at 0. DD-RSH-CAM wasn't run in that cell, and its energies at those charges are given the same changes.", "As the Fermi level rises through the gap, the defect's charge goes from +2 to +1, then 0. (+2/+1) lies 5.15 eV above the valence-band top and 1.53 eV below the conduction-band bottom. (+1/0) lies 5.41 eV above the valence-band top and 1.27 eV below the conduction-band bottom. No negative state was found to be stable in the gap.", "Counting from the valence-band top, the study from r²SCAN's energies, in HSE06's gap of 5.4 eV, has (+2/+1) at 4.23 eV; (+1/0) at 4.55 eV. That puts (+2/+1) 1.16 eV and (+1/0) 0.84 eV below HSE06's conduction-band bottom.", "At a charge of +2, its 2 nearest Ta (at first 1.89 to 2.07 Å away) move by 0.2 to 0.4 Å outwards, and its 2 nearest Li (at first 2.06 to 2.29 Å away) move about 0.25 Å outwards. At a charge of +1, with one unpaired electron and 45% of the atoms' spin on one Ta, its 2 nearest Ta (at first 1.89 to 2.07 Å away) move about 0.15 Å outwards, and its 2 nearest Li (at first 2.06 to 2.29 Å away) move about 0.15 Å outwards. At a charge of 0, its 2 nearest Ta (at first 1.89 to 2.07 Å away) move by under 0.05 Å on average, and its 2 nearest Li (at first 2.06 to 2.29 Å away) move about 0.05 Å outwards.", "The defect's own relaxation in DD-RSH-CAM gained 0.03 eV at +2, 0.03 eV at +1 and 0.02 eV at 0.", "At a charge of +1 the defect can capture a hole from the valence-band top, which frees 5.15 eV. The atoms then move, by 3.7 amu^½ Å in mass-weighted distance, and give 1.30 eV to phonons, so the emission peaks at 3.85 eV. Of that relaxation, 0.39 eV is the correction for the cell's size, mostly for the ions' polarisation beyond it. The motion and its forces are only those within the cell. By the forces that set off that motion, the phonons' mean energy is 62 meV, and so the Huang–Rhys factor is 21. That makes the band 0.67 eV wide at half its height in the cold, and 0.73 eV at 300 K. The two states' parabolas cross 2.9 eV up, which is the classical barrier to capture without light. Any error in DD-RSH-CAM's gap passes into these energies. Stiff modes rule the phonons' mean energy, so the Huang–Rhys factor is a lower bound. This hybrid's light wasn't checked against measurement.", "No run was made at a negative charge, since the search stops where PBEsol shows no level of the defect's own for more electrons, so such a state isn't ruled out.", "The remaining notes are on the crystal's structure and ground state.", "Learned potentials relaxed some other structures of this formula and put them higher, and DFT didn't calculate them, so one may still be lower."]}, "run_times": {"this_property": ["Our DFT code, r²SCAN DFPT permittivity and Born charges with their ground state (10 atoms, 108 k-points, 108-point k-mesh for the density and further k-points of its own for the field's response): 15 s on 4 vCPUs (AMD EPYC 7R43).", "Our DFT code, RPA@r²SCAN dielectric matrix at one q-point with its ground state (10 atoms, 4 k-points, 943 empty bands, 150 eV screening cutoff): 4 s on 16 vCPUs (AMD EPYC).", "Our DFT code, DD-RSH-CAM single point (10 atoms, 4×4×4 k-mesh): 23 s on 16 vCPUs (Intel Xeon).", "Our DFT code, DD-RSH-CAM's screened stand-in single point with band energies (10 atoms, 4×4×4 k-mesh, bands at 3 k-points): 14 s on 16 vCPUs (AMD EPYC).", "Our DFT code, r²SCAN single point (10 atoms, 108 k-points): 4 s on 4 vCPUs (Intel Xeon 6975P-C).", "Our DFT code, HSE06 single point with band energies (10 atoms, 4×4×4 k-mesh, bands at 3 k-points): 14 s on 16 vCPUs (Intel Xeon).", "Our DFT code, r²SCAN single point with band energies (10 atoms, 6×6×6 k-mesh, bands at 4 k-points): 6 s on 4 vCPUs (AMD EPYC 9R45).", "Our DFT code, r²SCAN DFPT Γ-point phonons, permittivity and Born charges with their ground state (10 atoms, 108 k-points, 108-point k-mesh for the density and further k-points of its own for the field's response): 42 s on 4 vCPUs (Intel Xeon Platinum 8259CL).", "pydefect, finite-size charge corrections, 12 runs: 2 to 3 s each on 4 vCPUs (AMD EPYC), summing to 28 s.", "Its runs, timed or not, include those on the perfect crystal, and the semilocal search for the defect's structures."]}}